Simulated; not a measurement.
{"formula": "Zn4SeS3", "space_group": "R3m", "property": "point defect", "of": {"defect": "F on S's site", "site": ["S", "3a", 0, 0, 0.558]}, "method": {"name": "HSE06 supercell at one k-point, with the atoms held where r²SCAN left them after a search in PBEsol, and corrected for its size", "program": "VASP 6.6.1, with our DFT code for the band gap and the permittivities, and pydefect 0.10.1 for the correction", "known_error": "Twenty donors' levels were 0.13 eV from measured ones on average, but the eight deeper than 0.1 eV were 0.3 off and the worst 1.2."}, "notes": ["Charges from +1 to −1 were calculated, in a supercell of 56 atoms whose images lie 10.2 Å apart. There, at one mean-value k-point, away from Γ, VASP relaxed twelve defect structures with PBEsol, and then, with r²SCAN, the best at each charge that the defect held. A relaxation stops, often at its first step in the second functional, once it is predicted to gain under 4 meV more in the first or 8 meV in the second, and that gain is counted. One that runs out of steps may have up to 50 meV left. The size correction (after Kumagai and Oba) uses a static permittivity of 8.8. Of three sites it is on the one that is lowest at a charge of +1, by 0.04 and 0.21 eV in PBEsol. Its other charges were started only there, and on another site its levels may differ.", "Only the nearest neighbours are listed, so longer bonds may be left out.", "The remaining notes are on the crystal's structure and ground state.", "The gap in r²SCAN is typically 20 to 30% too narrow, by our tests."], "caution": "Some of these results are doubtful; see the notes after them.", "values": {"host_band_gap_eV": 2.72, "stable_charges": [1, -1], "transition_levels": [{"charges": "+1/-1", "above_valence_band_eV": 2.14, "below_conduction_band_eV": 0.58}]}, "structure": {"cell": {"a": 3.859, "c": 37.837}, "sites": [["Zn", "3a", 0, 0, 0], ["Zn", "3a", 0, 0, 0.2445], ["Zn", "3a", 0, 0, 0.4963], ["Zn", "3a", 0, 0, 0.748], ["Se", "3a", 0, 0, 0.3092], ["S", "3a", 0, 0, 0.0615], ["S", "3a", 0, 0, 0.558], ["S", "3a", 0, 0, 0.8097]], "relaxed_in": "r²SCAN", "starting_structure": "a calculated one from the Alexandria database"}, "ground_state": {"method": "r²SCAN", "program": "our DFT code", "energy_above_hull_meV_per_atom": 10, "magnetic_order": "none"}, "notes_on_the_results": {"notes": ["VASP then ran HSE06 on four of the defect's structures and on the perfect cell, with the atoms held. Those are the states that were stable in r²SCAN or might become so, and the hybrid hasn't tested any other charge. The valence-band top is the perfect cell's highest level, moved by r²SCAN's step from its k-point to the true top, and the gap of 2.7 eV is HSE06's by our DFT code.", "As the Fermi level rises through the gap, the defect's charge goes from +1 to −1. (+1/−1) lies 2.14 eV above the valence-band top and 0.58 eV below the conduction-band bottom. It takes more than one electron at once (negative U), and there the charge 0 lies 0.35 eV higher.", "Counting from the valence-band top, the study from r²SCAN's energies, in the same gap, has (+1/−1) at 2.00 eV.", "At a charge of +1, it has 2 Zn at 2.04 Å, where S had 4 Zn at 2.35 Å (of which 2 Zn are now 3.04 to 3.25 Å away), and lies 0.5 Å off the site. At a charge of −1, it has 2 Zn at 1.99 Å, where S had 4 Zn at 2.35 Å (of which 2 Zn are now 2.76 to 2.89 Å away), and lies 1.2 Å off the site, and 2 Zn atoms have moved 0.6 to 0.7 Å towards the defect's site.", "HSE06 often makes so wide a gap too narrow, by a few tenths of an eV or, in the widest, by over 2 eV, so levels may lie further from one edge or both than is given, and one just inside the true gap may be missed."]}, "run_times": {"this_property": ["Our DFT code, r²SCAN single point (8 atoms, 100 k-points): 6 s on 4 vCPUs (AMD EPYC).", "Our DFT code, HSE06 single point (8 atoms, 100 k-points): 10 min on 16 vCPUs (AMD EPYC).", "Our DFT code, r²SCAN single point with band energies (8 atoms, 128 k-points, bands at 4 k-points): 7 s on 4 vCPUs (Intel Xeon 6975P-C).", "Our DFT code, r²SCAN DFPT Γ-point phonons, permittivity and Born charges with their ground state (8 atoms, 98 k-points, 392-point k-mesh for the density and further k-points of its own for the field's response): 34 s on 16 vCPUs (AMD EPYC).", "pydefect, finite-size charge corrections, 19 runs: 2 to 5 s each on 4 vCPUs, summing to 56 s.", "Its runs, timed or not, include those on the perfect crystal, and the semilocal search for the defect's structures."]}}